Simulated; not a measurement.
{"formula": "Cr(Se2O5)(HSeO3)", "space_group": "Pnma", "property": "magnetic ground state among collinear orders", "method": {"name": "r²SCAN+U (U = 1 eV on Cr)", "program": "dft", "known_error": "On oxides and halides with a U in our tests, it told rightly whether a magnet has a net moment or is an antiferromagnet in 158 of 184, missed measured ordered moments by 0.3 μB on average, and gave an order to 10 of 11 that really have none. Its competing phases and elements may have used any of our builds. Put on one zero, their energies agreed within 0.13 meV per atom in nine of ten, but about one magnetic run in fifty ended in another state."}, "notes": ["The moments are spins alone, and a site's is that within a sphere whose radius is about 0.4 of its atom's shortest bond.", "In our tests on oxides, the gap in r²SCAN with a U missed measured ones by 0.5 eV on average, and was about as often too wide as too narrow."], "caution": "Some of these results are doubtful; see the notes after them.", "values": {"magnetic_order": "antiferromagnetic", "kind_of_order_is_decided_in_this_method": true, "net_moment_μB_per_formula_unit": 0.0, "site_moments_μB": {"Cr": [2.43, -2.43]}, "list_of_orders": [{"order": "the ground state's order (spins opposed in all of the Cr–Cr pairs at 5.64 Å and none at 5.83 Å)", "energy_meV_per_magnetic_atom": -0.8}, {"order": "spins opposed in half of the Cr–Cr pairs at 5.64 Å and none at 5.83 Å", "energy_meV_per_magnetic_atom": -0.4}, {"order": "spins opposed in all of the Cr–Cr pairs at 5.64 Å and half at 5.83 Å", "energy_meV_per_magnetic_atom": -0.2}, {"order": "parallel spins", "energy_meV_per_magnetic_atom": 0}]}, "structure": {"cell": {"a": 8.852, "b": 11.273, "c": 7.598}, "sites": [["Cr", "4a", 0, 0, 0], ["H", "4c", 0.134, 0.25, 0.4469], ["Se", "4c", 0.4869, 0.25, 0.3046], ["Se", "8d", 0.2206, 0.6074, 0.2931], ["O", "4c", 0.0258, 0.25, 0.4236], ["O", "4c", 0.1852, 0.25, 0.7797], ["O", "8d", 0.0951, 0.1348, 0.1282], ["O", "8d", 0.1176, 0.0308, 0.7836], ["O", "8d", 0.1665, 0.6031, 0.0811]], "relaxed_in": "r²SCAN+U (U = 1 eV on Cr)", "starting_structure": "a calculated one from the Materials Project"}, "ground_state": {"method": "r²SCAN+U", "program": "dft", "energy_above_hull_meV_per_atom": 8}, "notes_on_the_results": {"notes": ["By their coarse meshes of k-points, the list's energies can be several meV off.", "The crystal lies 8 meV per atom above another structure of this formula, one from the Materials Project in space group P2_1/c.", "Spins are opposed in all of the Cr–Cr pairs at 5.64 Å and in none at 5.83 Å. The spins form alternating (010) layers, 5.6 Å apart.", "This is the lowest state found from ten collinear starts. The list's distances and energies, per Cr, are from rougher runs with fewer k-points, on the structure relaxed from parallel spins. With the full k-points, and relaxed only where that promised a gain, this state lies 0.8 meV per Cr below parallel spins. Relaxing this order promised next to no gain, so its structure is the one to which the parallel start relaxed. The list leaves out further states, from +0.4 up."]}}